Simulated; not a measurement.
{"formula": "Sc2ZrRh5Ge2", "space_group": "P4/mbm", "property": "plasma frequency and Fermi velocity", "method": {"name": "r²SCAN", "program": "The DFT code and BoltzTraP2 26.3.1", "known_error": "In our tests on 28 metals, its plasma frequencies missed the measured ones by 13% in the median and were mostly too high, most of all in the magnets Fe and FeSn, at 1.7 and 2.6 times the measured."}, "notes": ["BoltzTraP2 interpolated the bands from 1124 irreducible k-points. The sums over the Fermi surface are at 300 K, without spin–orbit coupling. The plasma frequency is Drude's, unscreened. All electrons are taken to have one mean free path λ, which isn't calculated. Correlations that make electrons heavier are left out."], "caution": "Some of these results are doubtful; see the notes after them.", "values": {"plasma_frequency_eV": 3.78, "rms_fermi_velocity_1e5_m_per_s": 5.04, "resistivity_times_mean_free_path_1e-16_ohm_m2": 18.5, "lowest_plasma_frequency_eV": 1.49, "highest_plasma_frequency_eV": 6.2, "resistivity_times_mean_free_path_along_best_axis_1e-16_ohm_m2": 7.21, "resistivity_times_mean_free_path_along_worst_axis_1e-16_ohm_m2": 86.4}, "structure": {"cell": {"a": 9.483, "c": 3.618}, "sites": [["Sc", "4g", 0.1711, 0.6711, 0], ["Zr", "2a", 0, 0, 0], ["Rh", "2c", 0, 0.5, 0.5], ["Rh", "8j", 0.0699, 0.2086, 0.5], ["Ge", "4g", 0.3734, 0.8734, 0]], "relaxed_in": "r²SCAN", "starting_structure": "a calculated one from the Alexandria database"}, "ground_state": {"method": "r²SCAN", "program": "dft", "energy_above_hull_meV_per_atom": 91, "magnetic_order": "none"}, "notes_on_the_results": {"notes": ["The plasma frequency is 1.49 eV in the ab plane and 6.20 along c, with a root mean square of 3.78. On their own k-mesh, these sums have 0.35 states per eV and atom at the Fermi level.", "The resistivity times λ is 86.4 × 10⁻¹⁶ Ω m² in the ab plane and 7.21 along c, with a harmonic mean of 18.5.", "Its free electrons move almost only along one direction. Such a metal often opens a gap by a Peierls distortion, which needs a larger cell or less symmetry than the relaxation allows."]}, "run_times": {"this_property": ["r²SCAN single point with band energies, 10 runs (20 atoms, 126 k-points): from 7 s (bands at 36 k-points) to 87 s (bands at 320 k-points) on 16 vCPUs, summing to 6.9 min.", "BoltzTraP2, band interpolation and Boltzmann transport, 5 runs (20 atoms, 13 bands): from 4 s (78 irreducible k-points) to 13 s (1,124 irreducible k-points) on 4 vCPUs (AMD EPYC), summing to 33 s.", "Together these used 1.9 vCPU-hours."]}}